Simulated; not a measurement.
{"formula": "Cs2GaAcI6", "space_group": "C2/m", "property": "relaxed structure and formation energy", "method": {"name": "r²SCAN+rVV10", "program": "our DFT code", "known_error": "On compounds with a large volume per atom in our tests, it missed measured formation enthalpies by 0.06 eV per atom and volumes by 1.7% on average."}, "notes": ["A learned potential took the relaxation's first steps, and DFT finished it. No distortion of lower symmetry was looked for, except any that an order of spins or orbitals brings, so the crystal may be unstable against one.", "The values with spin–orbit coupling rest on a further run, with no atom moved. All the others leave it out. In our tests on six compounds, our DFT code and VASP differed by 0.01 eV per atom on average in the coupling's effect on the formation energy.", "The hull is built from a list of measured and predicted phases of these elements, in the same method. Most of those were relaxed by a learned potential and then loosely by DFT, which in a few left the potential's cell as it was.", "A label such as I1 counts that element's sites, in the structure's order.", "Our list of phases has no other structure of this formula, so none was compared.", "Actinium has no stable isotope, so this crystal is radioactive.", "The gap of a halide in r²SCAN+rVV10 is typically 25 to 35% too narrow, by our tests."], "structure": {"cell": {"a": 15.414, "b": 8.699, "c": 9.15, "beta": 126.74}, "sites": [["Cs", "4i", 0.2568, 0, 0.7467], ["Ga", "2a", 0, 0, 0], ["Ac", "2d", 0, 0.5, 0.5], ["I", "4i", 0.2473, 0, 0.1517], ["I", "8j", 0.0526, 0.2449, 0.3047]], "relaxed_in": "r²SCAN+rVV10", "before_relaxation": {"source": "a calculated one from the Alexandria database", "space_group": "C2/m", "cell": {"a": 15.612, "b": 9.011, "c": 9.19, "beta": 125.59}, "sites": [["Cs", "4i", 0.2509, 0, 0.7353], ["Ga", "2a", 0, 0, 0], ["Ac", "2d", 0, 0.5, 0.5], ["I", "4i", 0.2521, 0, 0.1603], ["I", "8j", 0.0511, 0.2483, 0.3047]]}}, "values": {"formation_energy_eV_per_atom": -1.479, "energy_above_hull_meV_per_atom": 95, "cohesive_energy_eV_per_atom": 3.19, "band_gap_eV": 3.06, "gap_is_direct": false, "least_direct_gap_eV": 3.09, "density_g_per_cm3": 4.47, "volume_Å3_per_atom": 49.16, "magnetic_order": "none", "formation_energy_with_spin_orbit_eV_per_atom": -1.464, "band_gap_with_spin_orbit_eV": 2.97, "least_direct_gap_with_spin_orbit_eV": 3.0, "dimensions_of_bonding": 3, "is_polar": false, "nearest_neighbours_Å": {"Ga–I": 3.18, "Ac–I": 3.24, "Cs–I": 3.8}, "neighbours": {"Cs": "7 I (5 at 3.80 to 3.95 and 2 at 4.46 Å) [4 more I at 4.89 to 4.98 Å]", "Ga": "6 I (2 at 3.18 and 4 at 3.20 Å) [GaI₆ octahedron, angles 83 to 97°]", "Ac": "6 I at 3.24 Å [AcI₆ octahedron, angles 86 to 94°]", "I1": "1 Ga at 3.18 Å, 1 Ac at 3.24 Å and 3 Cs (1 at 3.80 and 2 at 4.46 Å)", "I2": "1 Ga at 3.20 Å, 1 Ac at 3.24 Å and 2 Cs at 3.93 and 3.95 Å"}, "lowest_mixture_of_other_formulas": [{"formula": "Cs2AcI5", "space_group": "Pnma", "share_of_atoms": 0.6, "formation_energy_eV_per_atom": -1.855, "structure_is_from": "Alexandria"}, {"formula": "CsGaI3", "space_group": "P2_1/c", "share_of_atoms": 0.25, "formation_energy_eV_per_atom": -1.104, "structure_is_from": "Alexandria"}, {"formula": "AcI3", "space_group": "P6_3/m", "share_of_atoms": 0.1, "formation_energy_eV_per_atom": -1.845, "structure_is_by_analogy": true}, {"formula": "Ga", "share_of_atoms": 0.05}], "energy_above_that_mixture_meV_per_atom": 95}, "notes_on_the_results": {"notes": ["Through its 6 I, Ga shares corners with 6 Ac. Through its 6 I, Ac shares corners with 6 Ga. That count leaves out Cs.", "The formation energy is relative to bcc Cs, α-Ga, fcc Ac and solid I₂.", "No moments survive from a start with parallel spins.", "The band gap is indirect, from the zone-boundary point k = (0.5, 0.5, 0) to the zone-boundary point k = (1, 0, −0.5). The least direct gap lies at the zone-boundary point k = (0.5, 0.5, 0). Here k is in the reciprocal axes of the conventional cell."]}, "run_times": {"relaxation_and_ground_state": ["The learned potential PET-MAD, first guess at the structure, which DFT may not use (10 atoms): 15 s on 4 vCPUs (Intel Xeon).", "Our DFT code, r²SCAN+rVV10 single point, 2 runs (10 atoms): 45 s (16 k-points) and 77 s (3×3×3 k-mesh, spin-polarised) on 4 vCPUs (Intel Xeon).", "Our DFT code, r²SCAN+rVV10 relaxation, 2 runs (10 atoms): 46 s (75 k-points, 2 steps) and 2.5 min (3×3×3 k-mesh, 12 steps) on 16 vCPUs (Intel Xeon).", "Our DFT code, r²SCAN+rVV10 single point with band energies, 2 runs (10 atoms, 24 k-points): 21 s (bands at 45 k-points) and 27 s (bands at 67 k-points) on 16 vCPUs (Intel Xeon).", "Our DFT code, r²SCAN+rVV10+SOC single point with band energies (10 atoms, 16 k-points, bands at 8 k-points): 87 s on 16 vCPUs (Intel Xeon).", "Together these used 97 vCPU-minutes."]}}